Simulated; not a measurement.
{"formula": "NiRhSi", "space_group": "Pnma", "property": "random alloy", "of": {"alloy": "(Ni1-xRhx)2Si", "x": 0.5}, "method": {"name": "r²SCAN on a special quasirandom cell of 60 atoms, at 0 K and without the entropy of mixing", "program": "Our DFT code, and icet 4.0 for the arrangement", "known_error": "We have no test on such alloys, and in our tests on eight alloys of two metals, the mixing energy missed the measured or fitted one by 17 meV per atom on average, and by 48 in Cu–Au."}, "notes": ["Neither end member was found to have moments, and the cell was calculated without spin.", "Ni is spread evenly over 2 kinds of site, though real atoms may prefer one.", "The formation energy is relative to fcc Rh, ferromagnetic fcc Ni and diamond Si."], "values": {"mixing_energy_meV_per_atom": -2.6, "interaction_parameter_eV_per_shared_site": -0.015, "formation_energy_eV_per_atom": -0.641, "density_g_per_cm3": 8.71, "volume_Å3_per_atom": 12.06, "volume_above_vegards_law_percent": 1.7}, "structure": {"cell": {"a": 5.327, "b": 3.771, "c": 7.201}, "sites": [[{"Ni": 0.5, "Rh": 0.5}, "4c", 0.0347, 0.25, 0.1948], [{"Ni": 0.5, "Rh": 0.5}, "4c", 0.1615, 0.25, 0.5645], ["Si", "4c", 0.2278, 0.25, 0.8853]], "relaxed_in": "r²SCAN", "starting_structure": "one between the relaxed Ni2Si and Rh2Si, both begun in the structure of Ni2Si, which is a measured one from the Crystallography Open Database"}, "ground_state": {"method": "r²SCAN", "program": "our DFT code", "energy_above_hull_meV_per_atom": 81}, "repeats": [{"of": "a random alloy's supercell", "report": ["VASP and our DFT code each calculated the alloy's cell and its end members' again in r²SCAN, with the atoms held. The cell had fewer k-points than for its values, whose error the two codes share.", "VASP's mixing energy is 0.3 meV per atom higher, and its forces on the cell differ by up to 0.01 eV/Å."], "run_times": {"this_calculation": ["Our DFT code, r²SCAN single point (60 atoms, 60 k-points): 2.2 min on 16 vCPUs (AMD EPYC)."]}}], "notes_on_the_results": {"notes": ["Among measured and predicted phases the hull is of NiRhSi (Pnma), and lies 84 meV per atom below the end members in this structure, from which the mixing energy is taken.", "The mixing energy takes the end members on the cell's own k-points, and would be −2.6 meV per atom with them on their usual meshes. In our tests on small cells of metals, the k-points left errors of up to 4 meV per atom in the mixing energy.", "The structure is the supercell's average, in Ni2Si's symmetry, and the atoms lie up to 0.21 Å from its sites. A learned potential took the relaxation's first steps, and DFT finished it.", "The crystal lies 81 meV per atom above another structure of this formula, one built by analogy with a form of ScNiSi, in space group Pnma. That structure has a formation energy of −0.722 eV per atom and 11.9 Å³ per atom, and is listed with 12 atoms in its primitive cell. On its own mesh of k-points, that structure's gap is zero in r²SCAN."]}, "run_times": {"this_property": ["Our DFT code, r²SCAN single point, 5 runs (12 atoms): from 17 s (72 k-points, spin-polarised) to 49 s (700 k-points) on 4 vCPUs (Intel Xeon), summing to 2.5 min.", "Our DFT code, r²SCAN relaxation (12 atoms, 288 k-points, 6 steps): 8 s on 16 vCPUs (Intel Xeon).", "Our DFT code, r²SCAN single point with band energies (12 atoms, 336 k-points, bands at 310 k-points): 10 s on 16 vCPUs (Intel Xeon).", "The learned potential PET-MAD, first guess at the structure, which DFT may not use (12 atoms): 12 s on 4 vCPUs (AMD EPYC).", "Our DFT code, r²SCAN single point, 10 runs (12 atoms): from 9 s (210 k-points, light settings) to 25 s (210 k-points, spin-polarised, light settings) on 4 vCPUs (AMD EPYC), summing to 3.1 min.", "Our DFT code, r²SCAN single point, 4 runs: from 8 s (12 atoms, 210 k-points, spin-polarised, light settings) to 4.0 min (60 atoms, 150 k-points) on 16 vCPUs (AMD EPYC), summing to 4.8 min.", "Our DFT code, r²SCAN relaxation, 2 runs: 11 s (12 atoms, 240 k-points, 7 steps) and 3.2 min (60 atoms, 60 k-points, 5 steps) on 16 vCPUs (AMD EPYC).", "Our DFT code, r²SCAN single point with band energies (12 atoms, 280 k-points, bands at 250 k-points): 10 s on 16 vCPUs (AMD EPYC).", "The learned potential PET-MAD, relaxations of the shaken end members, with the choice of their supercell (60 atoms): 40 s on 4 vCPUs (AMD EPYC).", "icet and the learned potential PET-MAD, search for a special quasirandom structure, and its relaxation to start DFT from (60 atoms): 77 s on 4 vCPUs (AMD EPYC).", "Together these used 2.8 vCPU-hours.", "Its runs, timed or not, include those on its pure end members."]}}